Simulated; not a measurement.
{"formula": "HfSe3", "space_group": "Cmcm", "property": "surface energy and band edges", "of": {"face": "(1 1 0)", "termination": "Se, with Hf at 1.57 Å beneath it as cut"}, "method": {"name": "r²SCAN+rVV10 on a slab, with HSE06 for the band edges that are marked so", "program": "dft", "known_error": "In our tests on ten faces, ionisation energies were on average 0.4 eV off in HSE06 and 0.8 in r²SCAN, and up to 1.1 and 1.7 too low (MgO), and seven faces' affinities 0.3 and 0.4 eV off on average, and up to 0.9 and 1.2; the surface energy is untested."}, "notes": ["Layers, chains or molecules can stay where the learned potential left them, with forces under the limit, so the outer atoms' moves are unsure.", "The cut isn't flat, but goes round some atoms.", "The cut breaks 5.4 Hf–Se (2.87 Å) bonds per nm², for the two new faces together.", "The slab is bare and stoichiometric. A learned potential (PET-OMat) chose its cut and starting positions, from which r²SCAN+rVV10 relaxed it, with its middle held. A reconstruction may have been missed.", "The values leave out spin–orbit coupling."], "caution": "Some of these results are doubtful; see the notes after them.", "values": {"surface_energy_J_per_m2": 0.38, "ionisation_energy_eV": 5.13, "electron_affinity_eV": 4.77, "ionisation_energy_hse06_eV": 5.33, "electron_affinity_hse06_eV": 4.52, "gap_at_face_eV": 0.36, "tensile_surface_stress_averaged_over_directions_N_per_m": 0.3, "outer_atoms_move_out_from_slab_middle_A": {"Se": 0.0}}, "structure": {"cell": {"a": 5.403, "b": 19.08, "c": 3.726}, "sites": [["Hf", "4c", 0, 0.1731, 0.25], ["Se", "4c", 0, 0.7239, 0.25], ["Se", "8g", 0.2185, 0.9113, 0.25]], "relaxed_in": "r²SCAN+rVV10", "starting_structure": "a calculated one from the Alexandria database", "slab": {"atoms": 32, "thickness_A": 20.8, "surface_cell": {"a": 3.73, "b": 9.91, "gamma": 90.0}}}, "ground_state": {"method": "r²SCAN+rVV10", "program": "dft", "energy_above_hull_meV_per_atom": 7, "magnetic_order": "none"}, "notes_on_the_results": {"notes": ["The surface stress isn't converged with thickness: a thinner slab gives 0.7 N/m.", "Another cut of this face gives 0.35 J/m².", "The remaining notes are on the crystal's structure and ground state.", "The crystal lies 7 meV per atom above another structure of this formula, one from the Materials Project in space group P2_1/m.", "In r²SCAN+rVV10, a gap as narrow as this crystal's is often half the real one, or less."]}, "run_times": {"this_property": ["The learned potential PET-OMat, first guess at the structure, which DFT may not use (8 atoms): 10 s on 4 vCPUs (AMD EPYC).", "The learned potential PET-OMat, screening and relaxations of candidate slabs, 3 runs (at most 128 atoms): from 38 s (1 face) to 4.1 min (13 faces) on 16 vCPUs, summing to 5.6 min.", "r²SCAN+rVV10 relaxation in a fixed cell, 10 runs (cell with vacuum): from 12 s (24 atoms, 30 k-points, 2 steps) to 78 s (40 atoms, 12 k-points, 6 steps) on 16 vCPUs, summing to 5.8 min.", "r²SCAN+rVV10 single point, 8 runs: from 17 s (16 atoms, 15 k-points, cell with vacuum) to 57 s (24 atoms, 10 k-points, cell with vacuum) on 4 vCPUs (Intel Xeon), summing to 4.8 min.", "r²SCAN+rVV10 single point, 10 runs (cell with vacuum): from 10 s (24 atoms, 10 k-points) to 81 s (40 atoms, 24 k-points) on 16 vCPUs, summing to 5.0 min.", "r²SCAN+rVV10 single point with band energies, 5 runs (cell with vacuum): from 32 s (32 atoms, 24 k-points, bands at 21 k-points) to 2.1 min (40 atoms, 24 k-points, bands at 21 k-points) on 16 vCPUs, summing to 6.7 min.", "r²SCAN+rVV10 single point with band energies, 2 runs (8 atoms, bands at 1 k-point): 8 s (105 k-points) and 9 s (96 k-points) on 4 vCPUs (AMD EPYC).", "HSE06 single point with band energies (8 atoms, 105 k-points, bands at 3 k-points): 52 s on 16 vCPUs (AMD EPYC).", "HSE06 single point, 5 runs (cell with vacuum): from 20 s (16 atoms, 15 k-points) to 3.3 min (24 atoms, 10 k-points) on 16 vCPUs, summing to 8.2 min.", "Together these used 8.9 vCPU-hours.", "These runs were for 5 cuts of its faces together."]}}